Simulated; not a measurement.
{"formula": "Sc8BiSb5", "space_group": "I-4", "property": "Bader charges", "method": {"name": "r²SCAN, with Bader's analysis of the density", "program": "our DFT code", "known_error": "In our tests on over 100 crystals, our DFT code's and VASP's mean charges of an element differed by 0.01 e in the median, and by about 0.3 e at most, in perchlorates, where our DFT code's match a calculation with all the electrons."}, "notes": ["A Bader charge is not an oxidation state: in a salt it's usually smaller, and in an alloy it also counts how the atoms share the space.", "Our own script averages the atoms' charges, and gives any maximum of the density on a bond between two like atoms of a non-metal or metalloid to those atoms.", "Electrons between the atoms, as in an electride, count as an atom's unless the density has a maximum there.", "The values leave out spin–orbit coupling.", "The remaining notes are on the crystal's structure and ground state.", "r²SCAN can give a metal moments that are too large, or that the real one lacks, and can choose the wrong order."], "structure": {"cell": {"a": 8.75, "c": 8.746}, "sites": [["Sc", "8g", 0.0788, 0.1738, 0.3013], ["Sc", "8g", 0.0783, 0.3313, 0.9527], ["Bi", "2a", 0, 0, 0], ["Sb", "2c", 0, 0.5, 0.25], ["Sb", "8g", 0.1259, 0.2496, 0.6267]], "relaxed_in": "r²SCAN", "starting_structure": "a calculated one from the Alexandria database"}, "values": {"mean_charges_e": {"Sc": 1.4, "Bi": -1.74, "Sb": -1.89}, "mean_basin_volumes_Å3": {"Sc": 13.2, "Bi": 39.0, "Sb": 38.0}}, "ground_state": {"method": "r²SCAN", "program": "our DFT code", "energy_above_hull_meV_per_atom": 25, "magnetic_order": "ferromagnetic"}, "run_times": {"this_property": ["Our DFT code, r²SCAN single point with Bader charges (14 atoms, 256 k-points, spin-polarised): 64 s on 16 vCPUs (AMD EPYC)."]}}